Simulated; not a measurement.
{"formula": "TiAl3", "space_group": "I4/mmm", "property": "dilute substitutional solute", "of": {"solute": "Nb"}, "method": {"name": "r²SCAN supercell, relaxed in a fixed cell and corrected for its strain", "program": "dft", "known_error": "In pure non-magnetic metals, plain r²SCAN missed 22 measured heats of solution by 0.13 eV on average and up to 0.5, 32 changes of volume by 0.6 Å³ and up to 3.8, with transition metals' the worst, and 18 bindings with a vacancy by 0.07 eV and up to 0.2, and all three heats at saturation were 0.3 to 0.7 eV too high; no compound was checked."}, "notes": ["One atom of Nb took the place of one of Ti or Al in a supercell of 64 atoms that repeats every 10.8 Å, and the atoms were relaxed in the fixed cell. Each of three unlike sites was calculated.", "No site between the atoms was calculated. Each relaxation kept its starting symmetry, so a lower form with less would have been missed. Zero-point motion and the entropy of vibrations are left out.", "An element's sites are numbered in the order in which the structure lists them."], "caution": "The crystal's structure or ground state is in some doubt; see the notes after the results.", "structure": {"cell": {"a": 3.824, "c": 8.562}, "sites": [["Ti", "2a", 0, 0, 0], ["Al", "2b", 0, 0, 0.5], ["Al", "4d", 0, 0.5, 0.25]], "relaxed_in": "r²SCAN", "starting_structure": "a calculated one from the Materials Project"}, "values": {"replaces": "Ti", "heat_of_solution_from_its_element_eV": -1.91, "chemical_potential_of_the_replaced_atom_for_that_heat_from_its_element_eV": -1.72, "heat_of_solution_at_saturation_eV": 0.01, "change_of_volume_Å3_per_solute_atom": 0.5, "strongest_binding_with_a_neighbouring_vacancy_that_is_not_rare_at_that_chemical_potential_eV": 0.03, "that_vacancy_is_of": "Ti"}, "ground_state": {"method": "r²SCAN", "program": "dft", "energy_above_hull_meV_per_atom": 9, "magnetic_order": "none"}, "notes_on_the_results": {"notes": ["Its heat of solution on Ti is −1.91 eV, counted from bcc Nb (space group Im-3m), so dissolving it gives off heat. That is for the growth of the host that favours the solute most, with a chemical potential, counted from the element at 0 K, of −1.72 eV for Ti, in equilibrium with elemental Al. It would be 0.29 eV on Al1 and 0.99 eV on Al2, in the growth that favours each. So those differences aren't site preferences. In a growth in which the host is poorest in Ti, the Nb prefers the site of Ti to that of Al1 by 2.51 eV. In a growth in which the host is poorest in Al, the Nb prefers the site of Ti to that of Al1 by 1.27 eV. At saturation the heat on Ti is 0.01 eV, with chemical potentials, counted from the elements at 0 K, of −0.99 eV for Nb and −0.79 eV for Ti, in equilibrium with solid NbAl₃ from the Materials Project. With little or no cost even then, it may dissolve far beyond the dilute limit, or form a compound that isn't listed.", "Relaxing moves the nearest atoms: 12 Al by 0.01 Å outwards on average. By the cell's stress and the host's bulk modulus, each atom of Nb would swell the crystal by 0.5 Å³, or 3% of a mean atom's volume. The Nb has next to no moment.", "Its binding energy with a vacancy of Ti at 3.82 Å is 0.03 eV, so they attract. There the Nb, which is on Ti, hardly moves towards the empty site or away. With other neighbours it is −0.04 eV for Al1 at 2.70 Å and −0.07 eV for Al2 at 2.87 Å. Each is counted from the solute and the vacancy in cells of their own, with every cell corrected for its strain. A lone vacancy takes 0.90 eV on Ti, 2.56 eV on Al1 and 2.82 eV on Al2, in the growth for which the heat of solution is given. A kind that takes over 0.3 eV more than the cheapest is rare, and its binding doesn't count.", "The remaining notes are on the crystal's structure and ground state.", "The crystal lies 9 meV per atom above another structure of this formula, in space group I4/mmm too but with its atoms arranged differently."]}, "run_times": {"this_property": ["Choice of a supercell: 3 s on 16 vCPUs (AMD EPYC).", "r²SCAN single point, 8 runs: from 6 s (4 atoms, 2,304 k-points) to 3.2 min (63 atoms, 144 k-points) on 4 vCPUs, summing to 9.9 min.", "r²SCAN single point, 16 runs: from 23 s (64 atoms, 16 k-points, spin-polarised) to 2.5 min (63 atoms, 144 k-points) on 16 vCPUs (AMD EPYC), summing to 15 min.", "r²SCAN relaxation in a fixed cell, 16 runs (16 k-points): from 11 s to 36 s (both of those: 64 atoms, 4 steps) on 16 vCPUs, summing to 5.7 min.", "r²SCAN relaxation in a fixed cell, 3 runs (16 k-points): from 59 s (64 atoms, 4 steps) to 1.7 min (63 atoms, spin-polarised, 2 steps) on 4 vCPUs (Intel Xeon), summing to 3.8 min.", "Together these used 6.3 vCPU-hours.", "Its runs, timed or not, include those on the perfect crystal, but not any shared ones behind its elements' energies and its competing phases."]}}